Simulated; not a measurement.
{"formula": "ScTiAl2", "space_group": "P4/mmm", "property": "magnetic ground state among collinear orders", "method": {"name": "r²SCAN", "program": "dft", "known_error": "On metals with no moment on V to Ni or in an f shell in our tests, it told rightly whether a magnet has a net moment or is an antiferromagnet in 4 of 7, gave moments to 7 of 18 that have no magnetic order, and made weak magnets' moments several times too large. Its competing phases and elements may have used any of our builds. Put on one zero, their energies agreed within 0.13 meV per atom in nine of ten, but about one magnetic run in fifty ended in another state."}, "notes": ["The moments are spins alone, and a site's is that within a sphere whose radius is about 0.4 of its atom's shortest bond.", "r²SCAN can give a metal moments that are too large, or that the real one lacks, and can choose the wrong order."], "caution": "Some of these results are doubtful; see the notes after them.", "structure": {"cell": {"a": 4.097, "c": 4.254}, "sites": [["Sc", "1a", 0, 0, 0], ["Ti", "1c", 0.5, 0.5, 0], ["Al", "2e", 0, 0.5, 0.5]], "relaxed_in": "r²SCAN", "starting_structure": "a calculated one from the Alexandria database"}, "values": {"magnetic_order": "antiferromagnetic", "kind_of_order_is_decided_in_this_method": true, "net_moment_μB_per_formula_unit": 0.0, "site_moments_μB": {"Sc": [0.25, -0.25], "Ti": [1.16, -1.16]}, "list_of_orders": [{"order": "the ground state's order (spins opposed in none of the Ti–Ti pairs at 4.11 Å and all at 4.22 Å)", "energy_meV_per_magnetic_atom": -22}, {"order": "spins opposed in all of the Ti–Ti pairs at 4.11 Å and none at 4.22 Å", "energy_meV_per_magnetic_atom": -9.2}, {"order": "parallel spins", "energy_meV_per_magnetic_atom": 0}, {"order": "spins opposed in all of the Ti–Ti pairs at 4.11 Å and all at 4.22 Å", "energy_meV_per_magnetic_atom": 21}]}, "ground_state": {"method": "r²SCAN", "program": "dft", "energy_above_hull_meV_per_atom": 24}, "notes_on_the_results": {"notes": ["By their coarse meshes of k-points, the list's energies can be several meV off.", "Spins are parallel out to 4.10 Å, and opposed in all of the Ti–Ti pairs at 4.25 Å and in none at 5.79 Å. The spins form alternating (001) layers, 4.3 Å apart.", "This is the lowest state found from eight collinear starts. The list's distances and energies, per Ti, are from rougher runs with fewer k-points, on the structure relaxed from parallel spins. With the two compared states relaxed and with the full k-points, this state lies 27 meV per Ti below parallel spins. The list leaves out further states, from +43 up."]}}